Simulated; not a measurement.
{"formula": "YOF", "space_group": "Pnma", "property": "point defect", "of": {"defect": "F on O's site"}, "method": {"name": "HSE06 supercell at one k-point, with the atoms held where r²SCAN left them after a search in PBEsol, and corrected for its size", "program": "VASP 6.6.1, with our DFT code for the band gap and the permittivities, and pydefect 0.10.1 for the correction"}, "notes": ["Charges from +1 to −3 were calculated, in a supercell of 96 atoms whose images lie 11.0 Å apart. There, at one mean-value k-point, away from Γ, VASP relaxed 20 defect structures with PBEsol, and then, with r²SCAN, the best at each charge that the defect held. A relaxation stops, often at its first step in the second functional, once it is predicted to gain under 4 meV more in the first or 8 meV in the second, and that gain is counted. One that runs out of steps may have up to 50 meV left. The size correction (after Kumagai and Oba) uses a static permittivity of 8.4 to 13.8 by axis.", "VASP then ran HSE06 on six of the defect's structures and on the perfect cell, with the atoms held. Those are the states that were stable in r²SCAN or might become so, and the hybrid hasn't tested any other charge. The valence-band top is the perfect cell's highest level, moved by r²SCAN's step from its k-point to the true top, and the gap of 6.7 eV is HSE06's by our DFT code.", "A charge more negative than −1 would be unusual for this defect, and isn't counted. Its last electrons may be trapped on the host's atoms beside it.", "The remaining notes are on the crystal's structure and ground state.", "The gap in r²SCAN is typically 20 to 30% too narrow, by our tests."], "caution": "Some of these results are doubtful; see the notes after them.", "values": {"host_band_gap_eV": 6.66, "stable_charges": [1, -1], "further_charges_may_be_stable": true, "transition_levels": [{"charges": "+1/-1", "above_valence_band_eV": 5.6, "below_conduction_band_eV": 1.05}]}, "structure": {"cell": {"a": 10.961, "b": 3.697, "c": 4.064}, "sites": [["Y", "4c", 0.1014, 0.25, 0.2467], ["O", "4c", 0.0165, 0.25, 0.7449], ["F", "4c", 0.2736, 0.25, 0.5884]], "relaxed_in": "r²SCAN", "starting_structure": "a calculated one from the Alexandria database"}, "ground_state": {"method": "r²SCAN", "program": "our DFT code", "energy_above_hull_meV_per_atom": 19, "magnetic_order": "none"}, "notes_on_the_results": {"notes": ["The study in r²SCAN has these doubts. At a charge of −3, but for the move of the conduction-band bottom to HSE06's, electrons are bound hardly more deeply than in the perfect crystal, if at all, and may lie on the host. So that charge isn't counted. By this method an electron also traps itself in the perfect crystal, by 0.69 eV, so no more than the rest of its depth binds it to the defect. Whether a charge more negative than −1 is stable isn't known, since that turns on an energy that this method can't give. The hybrid ran only on its structures, so a level beside a charge of −3 isn't settled here either.", "As the Fermi level rises through the gap, the defect's charge seems to go from +1 to −1, then −3. (+1/−1) lies 5.60 eV above the valence-band top and 1.05 eV below the conduction-band bottom. It takes more than one electron at once (negative U), and there the charge 0 lies 0.34 eV higher. (−1/−3) isn't settled, and came out 6.17 eV above the valence-band top and 0.48 eV below the conduction-band bottom. It takes more than one electron at once (negative U), and there the charge −2 lies 0.12 eV higher.", "Counting from the valence-band top, the study from r²SCAN's energies, in the same gap, has (+1/0) at 5.45 eV; (0/−1) at 5.61 eV; (−1/−3) at 6.05 eV. That study's energy at a charge of 0 isn't plain r²SCAN's, whose self-interaction tends to spread a carrier. The trapped electron's energy is taken from its orbital, as calculated in the same structure without that carrier. Not all of that study's levels are settled.", "At a charge of +1, it has 4 Y at 2.33 to 2.40 Å, 4 O at 2.69 to 2.76 Å and 2 F at 2.70 to 2.77 Å, where O had 4 Y at 2.23 to 2.26 Å, 4 O at 2.74 to 2.80 Å and 2 F at 2.75 to 2.89 Å. At a charge of −1, it has 3 Y at 2.34 to 2.38 Å, 4 F at 2.37 to 2.51 Å and 2 O at 2.62 to 2.73 Å, where O had 4 Y at 2.23 to 2.26 Å and 1 O at 2.74 Å (of which 3 Y are now 3.17 to 4.83 Å away), and lies 2.6 Å off the site. At a charge of −3, it has 3 Y at 2.36 to 2.45 Å and 4 F at 2.51 to 2.82 Å, where O had 4 Y at 2.23 to 2.26 Å (of which 2 Y are now 3.21 to 4.45 Å away), and lies 2.2 Å off the site, and 3 F atoms have moved 1.2 to 1.6 Å off their sites.", "With self-interaction taken out, the study in r²SCAN traps an electron 1.21 eV from the conduction-band bottom, at a charge of 0. Methods can differ by half an eV or more on such a carrier, even on one structure.", "At a charge of −1 and −3 it has moved so far that it is really an interstitial beside a vacancy. Only the nearest neighbours are listed, so longer bonds may be left out.", "HSE06 often makes so wide a gap too narrow, by a few tenths of an eV or, in the widest, by over 2 eV, so levels may lie further from one edge or both than is given, and one just inside the true gap may be missed.", "The remaining notes are on the crystal's structure and ground state.", "The crystal lies 19 meV per atom above another structure of this formula, a measured one (COD 2106385) in space group R-3m."], "on_the_method": {"known_error": "This sort of defect wasn't checked systematically, but donors' levels deeper than 0.1 eV were 0.3 eV from measured ones on average, and anion vacancies' 0.5 eV."}}, "run_times": {"this_property": ["Our DFT code, r²SCAN single point (12 atoms, 60 k-points): 7 s on 4 vCPUs (AMD EPYC).", "Our DFT code, HSE06 single point (12 atoms, 36 k-points): 25 s on 16 vCPUs (AMD EPYC).", "Our DFT code, r²SCAN single point with band energies (12 atoms, 120 k-points, bands at 4 k-points): 13 s on 4 vCPUs (AMD EPYC).", "Our DFT code, r²SCAN DFPT Γ-point phonons, permittivity and Born charges with their ground state (12 atoms, 60 k-points, further k-points of its own for the field's response): 19 s on 16 vCPUs (AMD EPYC).", "pydefect, finite-size charge corrections, 31 runs: 2 to 4 s each on 4 vCPUs, summing to 76 s.", "Its runs, timed or not, include those on the perfect crystal, and the semilocal search for the defect's structures."]}}